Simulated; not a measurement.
{"series": "Core levels after adsorption of the compounds MCl3 on bare α-Al₂O₃(0001)", "what_changes": "the central atom M", "about": "These values are gathered from the members' own records, and the series may have further members that aren't given here. A pair of members is compared in the methods that have both. The methods disagree on it if two put it in opposite orders, each by more than any stated margin, and it's otherwise too close to tell if one is within that margin. Signs are counted likewise. A percentage is null where the mean size is within the margin. Agreement between methods doesn't show that they're right.", "quantities": [{"quantity": "shift of the named atom's line from the free molecule's, in eV", "methods_and_checks": ["Plane-wave PAW DFT in VASP 6.6.1, as the difference of total energies with and without a core hole, corrected on a surface for the hole's periodic images. Each functional takes the same structure, which r²SCAN+rVV10 in our DFT code relaxed, mostly from a learned potential's proposal. Each element's binding energies are tied to one measured line, so the functionals' agreement on their size shows little, and it's their changes between members that test them. The runs have a frozen core, and on our test molecules r²SCAN's 2p shifts of Al, Si, P and S were on average 6 to 7% larger than all-electron PySCF's, by up to 0.6 eV, and some metals' were off by as large a share or more. A small shift whose initial- and final-state parts nearly cancel can be off by a larger one. A member with unlike atoms of an element gives the sort that its note names. Unless the quantity names an element, that atom can be of another element from one member to the next, as the one that binds comes first. Outside metals each face has its own zero, its vacuum level, so a change of binding energy between faces includes that of their potentials, and spectra wouldn't show it as it stands. Members can differ in their site and coverage, and their own records have the known errors."], "members": [{"member": "BCl3", "note": "1s of B in BCl3, bonded to 3 Cl, and to O of the surface; counted from free BCl3's B bonded to 3 Cl; its sort is unchecked against measurements", "r²SCAN": -0.78, "HSE06": -0.81, "PBEsol": -0.81}, {"member": "AlCl3", "note": "2p3/2 of Al in AlCl3, bonded to 3 Cl, and to 3 O of the surface; counted from free AlCl3's Al bonded to 3 Cl; its sort is unchecked against measurements", "r²SCAN": -1.95, "HSE06": -2.01, "PBEsol": -2.03}, {"member": "PCl3", "note": "2p3/2 of P in PCl3, bonded to 3 Cl, and to Al of the surface; counted from free PCl3's P bonded to 3 Cl; its own record has a doubt; its sort is unchecked against measurements. Its energy was slow to settle, probably as electrons drifted into a level that the hole pulls down, so every functional's value may include some or all of that transfer.", "PBEsol": -0.49}, {"member": "InCl3", "note": "3d5/2 of In in InCl3, bonded to 3 Cl, and to 3 O of the surface; counted from free InCl3's In bonded to 3 Cl; its sort is unchecked against measurements", "r²SCAN": -2.06, "HSE06": -2.06, "PBEsol": -2.13}]}, {"quantity": "Cl 2p3/2 binding energy from the clean face's vacuum level, in eV", "methods_and_checks": ["Plane-wave PAW DFT in VASP 6.6.1, as the difference of total energies with and without a core hole, corrected on a surface for the hole's periodic images. Each functional takes the same structure, which r²SCAN+rVV10 in our DFT code relaxed, mostly from a learned potential's proposal. Each element's binding energies are tied to one measured line, so the functionals' agreement on their size shows little, and it's their changes between members that test them. The runs have a frozen core, and on our test molecules r²SCAN's 2p shifts of Al, Si, P and S were on average 6 to 7% larger than all-electron PySCF's, by up to 0.6 eV, and some metals' were off by as large a share or more. A small shift whose initial- and final-state parts nearly cancel can be off by a larger one. A member with unlike atoms of an element gives the sort that its note names. Unless the quantity names an element, that atom can be of another element from one member to the next, as the one that binds comes first. Outside metals each face has its own zero, its vacuum level, so a change of binding energy between faces includes that of their potentials, and spectra wouldn't show it as it stands. Members can differ in their site and coverage, and their own records have the known errors."], "members": [{"member": "BCl3", "note": "2p3/2 of Cl in BCl3, bonded to B, and to Al of the surface; its sort is unchecked against measurements", "r²SCAN": 205.6, "HSE06": 205.59, "PBEsol": 205.58}, {"member": "AlCl3", "note": "2p3/2 of Cl in AlCl3, bonded to Al, and to Al of the surface; its sort is unchecked against measurements", "r²SCAN": 204.99, "HSE06": 204.96, "PBEsol": 204.99}, {"member": "PCl3", "note": "2p3/2 of Cl in PCl3, bonded to P; its own record has a doubt; its sort is unchecked against measurements. Its energy was slow to settle, probably as electrons drifted into a level that the hole pulls down, so every functional's value may include some or all of that transfer.", "HSE06": 206.38, "PBEsol": 206.17}, {"member": "GaCl3", "note": "2p3/2 of Cl in GaCl3, bonded to Ga, and to Al of the surface; its sort is unchecked against measurements", "r²SCAN": 205.02, "HSE06": 205.01, "PBEsol": 205.0}, {"member": "InCl3", "note": "2p3/2 of Cl in InCl3, bonded to In, and to Al of the surface; its sort is unchecked against measurements", "r²SCAN": 205.25, "HSE06": 205.25, "PBEsol": 205.2}]}, {"quantity": "shift from the substrate's own line, of a surface atom that the species has changed, in eV", "methods_and_checks": ["Plane-wave PAW DFT in VASP 6.6.1, as the difference of total energies with and without a core hole, corrected on a surface for the hole's periodic images. Each functional takes the same structure, which r²SCAN+rVV10 in our DFT code relaxed, mostly from a learned potential's proposal. Each element's binding energies are tied to one measured line, so the functionals' agreement on their size shows little, and it's their changes between members that test them. The runs have a frozen core, and on our test molecules r²SCAN's 2p shifts of Al, Si, P and S were on average 6 to 7% larger than all-electron PySCF's, by up to 0.6 eV, and some metals' were off by as large a share or more. A small shift whose initial- and final-state parts nearly cancel can be off by a larger one. A member with unlike atoms of an element gives the sort that its note names. Unless the quantity names an element, that atom can be of another element from one member to the next, as the one that binds comes first. Outside metals each face has its own zero, its vacuum level, so a change of binding energy between faces includes that of their potentials, and spectra wouldn't show it as it stands. Members can differ in their site and coverage, and their own records have the known errors."], "members": [{"member": "BCl3", "note": "1s of surface O bonded to 2 Al, and to B of the species; its sort is unchecked against measurements", "r²SCAN": 2.19, "HSE06": 2.22, "PBEsol": 2.1}, {"member": "AlCl3", "note": "1s of surface O bonded to 3 Al, and to Al of the species; its sort is unchecked against measurements", "r²SCAN": 1.19, "HSE06": 1.21, "PBEsol": 1.15}, {"member": "PCl3", "note": "2p3/2 of surface Al bonded to 3 O, and to P of the species; its sort is unchecked against measurements", "r²SCAN": -0.27, "HSE06": -0.18, "PBEsol": -0.15}, {"member": "GaCl3", "note": "1s of surface O bonded to 3 Al, and to Ga of the species; its sort is unchecked against measurements", "r²SCAN": 1.01, "HSE06": 1.05, "PBEsol": 0.98}, {"member": "InCl3", "note": "1s of surface O bonded to 3 Al, and to In of the species; its sort is unchecked against measurements", "r²SCAN": 0.82, "HSE06": 0.86, "PBEsol": 0.79}], "agreement": {"margin": 0.1, "all methods": {"on_each_member's_sign": {"agree": 5, "disagree": 0}, "on_each_pair's_order": {"agree": 10, "disagree": 0}}, "HSE06 against r²SCAN": {"on_each_member's_sign": {"agree": 5, "disagree": 0}, "on_each_pair's_order": {"agree": 10, "disagree": 0}, "mean_difference": 0.044, "mean_absolute_difference_as_percent_of_the_mean_size": 4.0, "mean_absolute_difference_in_changes_between_members_as_percent_of_their_mean_size": 2.8}, "PBEsol against r²SCAN": {"on_each_member's_sign": {"agree": 5, "disagree": 0}, "on_each_pair's_order": {"agree": 10, "disagree": 0}, "mean_difference": -0.014, "mean_absolute_difference_as_percent_of_the_mean_size": 5.7, "mean_absolute_difference_in_changes_between_members_as_percent_of_their_mean_size": 8.1}}}]}